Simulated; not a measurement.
{"formula": "MgZr2F10", "space_group": "C2/c", "property": "vacancy", "of": {"defect": "Zr vacancy", "charge": 0}, "method": {"name": "r²SCAN supercell, relaxed in a fixed cell", "program": "dft", "known_error": "In 25 pure metals the vacancy's energy was 0.3 eV from the measured one on average and up to 1.1 eV off, and five vacancies other than O's in compounds with a gap were 0.2 to 1.1 eV too low; no alloy or metallic compound was checked, and of magnetic compounds only two oxides, whose O vacancies were 0.3 and 0.9 eV too high."}, "notes": ["Only the neutral defect was calculated, though in a crystal with a gap a charged one may cost less.", "The remaining notes are on the crystal's structure and ground state.", "The gap of a halide in r²SCAN is typically 25 to 35% too narrow, by our tests."], "caution": "Some of these results are doubtful; see the notes after them.", "structure": {"cell": {"a": 5.231, "b": 15.962, "c": 8.64, "beta": 107.22}, "sites": [["Mg", "4e", 0, 0.0581, 0.25], ["Zr", "8f", 0.1744, 0.353, 0.0574], ["F", "4e", 0, 0.3384, 0.25], ["F", "4e", 0, 0.8162, 0.25], ["F", "8f", 0.0898, 0.2237, 0.0562], ["F", "8f", 0.1707, 0.0727, 0.0814], ["F", "8f", 0.1826, 0.3712, 0.6022], ["F", "8f", 0.2394, 0.4637, 0.1743]], "relaxed_in": "r²SCAN", "starting_structure": "a guess, made by putting other elements into another crystal's structure, and relaxing or resizing it with learned potentials"}, "values": {"formation_energy_with_its_atom_put_in_its_element_eV": null, "element_as": null, "change_of_net_moment_muB": null}, "ground_state": {"method": "r²SCAN", "program": "dft", "energy_above_hull_meV_per_atom": 43, "magnetic_order": "none"}, "notes_on_the_results": {"notes": ["Those differ slightly, which adds to the error of any difference between the runs, and can by itself fail a check.", "Its energy isn't settled. Of the 36 atoms over 5.0 Å away, it moves 1 by more than the 0.5 Å that is allowed. The largest such move is F's 0.72 Å, so the supercell may be too small for it, or the crystal unstable. In a supercell of 78 atoms that repeats every 11.2 Å, the calculation gave 21.36 eV for the vacancy, against ω-Zr (space group P6/mmm, lower in r²SCAN than its usual form). A lone vacancy's energy in this crystal may be very different, so nothing here counts as a value. A learned potential (PET-OMat) gave DFT its first guess. Ten further starting structures for DFT had a new bond or two between the vacancy's anions, or one anion moved into the empty site. One of the first kind gave the lowest form, though those anions moved apart again."]}, "run_times": {"this_property": ["The learned potential PET-OMat, relaxations of a supercell with a vacancy (77 atoms, 1 defect position): 2.2 min on 16 vCPUs (AMD EPYC).", "r²SCAN relaxation in a fixed cell, 16 runs (8 k-points): from 27 s (78 atoms, 8 steps) to 7.2 min (77 atoms, 32 steps) on 16 vCPUs, summing to 40 min.", "r²SCAN single point, 28 runs (77 atoms): from 19 s (16 k-points) to 1.8 min (8 k-points, spin-polarised) on 16 vCPUs, summing to 20 min.", "r²SCAN single point, 2 runs (26 atoms): 27 s (48 k-points) and 30 s (24 k-points) on 4 vCPUs (Intel Xeon).", "r²SCAN single point (77 atoms, 8 k-points, spin-polarised): 1.9 min on 16 vCPUs (AMD EPYC).", "Together these used 17 vCPU-hours.", "Its runs, timed or not, include those on the perfect crystal, but not any shared ones behind its element's energy."]}}